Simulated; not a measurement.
{"formula": "MgGa2Al2", "space_group": "I4/mmm", "property": "orbital make-up of the electronic states", "method": {"name": "r²SCAN, with Löwdin's projections of the states", "program": "our DFT code", "known_error": "In our tests on 61 crystals, our DFT code and VASP agreed within 0.05 eV on a centre and 1 point on a share nine times in ten, but another choice of orbitals often changes a share by 10 to 60% of itself, and typically moves a centre by 0.1 eV, or by 0.3 for an early metal's d and 0.7 for a metal's p."}, "notes": ["Our DFT code projects the states on free atoms' orbitals, made orthogonal by Löwdin's method, and our own script averages over energy, so counts and shares are approximate.", "A shell's centre is the mean energy of the middle 80% of its filled states, over all its element's atoms, and its marks are the means around their 10% and 90% points. Its count includes its share of the bonds, so a formally empty shell has one too.", "Energies are from the Fermi level, and states are counted down to −17 eV. A shell may have gaps between its marks, so its centre is a mean and needn't be a level. Weight in a distant band can pull a mark far out, and the centre too.", "Densities of states are of both spins, and are converged to about 5%, except beside narrow peaks and in dips. Those at the Fermi level are averaged over about 0.1 eV, so beside a steep edge they take in its tail.", "The rest of the states lies in shells that aren't named, such as most elements' outer s, or in no orbital, as between the atoms. Most metals' empty p shells aren't projected on, so their neighbours' counts and shares take in part of that weight."], "structure": {"cell": {"a": 4.104, "c": 11.031}, "sites": [["Mg", "2a", 0, 0, 0], ["Ga", "4e", 0, 0, 0.3915], ["Al", "4d", 0, 0.5, 0.25]], "relaxed_in": "r²SCAN", "starting_structure": "a calculated one from the Alexandria database"}, "values": {"filled_shells": {"Ga 4s": {"electrons_per_atom": 1.1, "centre_eV": -7.32, "lower_mark_eV": -10.4, "upper_mark_eV": -2.5}, "Ga 4p": {"electrons_per_atom": 2.7, "centre_eV": -3.67, "lower_mark_eV": -7.8, "upper_mark_eV": -1.0}, "Al 3p": {"electrons_per_atom": 2.1, "centre_eV": -4.57, "lower_mark_eV": -9.3, "upper_mark_eV": -1.2}}, "states_at_the_fermi_level_per_eV_per_atom": 0.27, "mean_states_per_eV_per_atom_in_ranges_from_the_fermi_level": {"−1.5 to 0 eV": 0.25, "−0.3 to 0 eV": 0.27, "0 to 0.3 eV": 0.29, "0 to 1.5 eV": 0.38}, "shares_at_the_fermi_level_percent": {"Ga 4p": 33, "Al 3p": 26, "Ga 4s": 10, "the rest": 32}, "states_at_the_fermi_level_per_eV_per_atom_of_its_element": {"Ga 4s": 0.067, "Ga 4p": 0.22, "Al 3p": 0.17}}, "ground_state": {"method": "r²SCAN", "program": "our DFT code", "energy_above_hull_meV_per_atom": 58, "magnetic_order": "none"}, "notes_on_the_results": {"notes": ["Within 1.5 eV of the Fermi level the density of states, per eV and atom and averaged over about 0.1 eV, is highest (0.46) at +1.30 eV. Within 1.5 eV of the Fermi level it is lowest (0.22) at −0.65 eV."]}, "run_times": {"this_property": ["Our DFT code, r²SCAN single point with density of states (5 atoms, 9×9×9 k-mesh, 17×17×17 k-mesh for the density of states): 21 s on 4 vCPUs (AMD EPYC)."]}}